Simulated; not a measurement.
{"formula": "CrNb4S8", "space_group": "P6_3/mmc", "property": "shifts of the vibrations at Γ with pressure", "method": {"name": "harmonic modes at Γ, from force constants by displacements in r²SCAN, in cells with 2% less and more volume, with the shape and atoms relaxed, in the same magnetic order", "program": "The DFT code, with our own scripts for the modes and their slopes", "known_error": "In our only test on a metal, Sb, the slope was nearly twice the measured one, while in 14 insulators without moments, half of 62 measured slopes, all under 10 cm⁻¹ per GPa, were met within 0.4."}, "notes": ["A Grüneisen parameter is −d ln ν/d ln V, and a slope is that times the frequency over the bulk modulus, both at zero pressure and 0 K.", "In our tests, two codes' Grüneisen parameters differed by up to 0.15 for lines above 170 cm⁻¹, and mostly by up to 0.4 for those from 90 to 150, and none under 90 was compared. For a line near 90 cm⁻¹ that pressure softens fast, they were −5.9 and −4.4.", "In our tests on 20 non-magnetic metals in r²SCAN, 1.5 times the k-points along each axis changed the highest line's Grüneisen parameter by 3% or less in 18, and by 10 and 14% in the other two.", "The magnetic order lowers the symmetry, and so splits some lines. Their means are given.", "The k-points can move a metal's low modes far: in our tests a denser mesh raised one by half in one metal, and made a large imaginary one real in another.", "The remaining notes are on the crystal's structure and ground state.", "Without a U, r²SCAN can turn an insulating sulfide or selenide with moments into a metal, as r²SCAN did GaV₄S₈ in our tests, though most such metals had no gap in HSE06 either.", "r²SCAN can give a metal moments that are too large, or that the real one lacks, and can choose the wrong order."], "caution": "Some of these results are doubtful; see the notes after them.", "values": {"highest_mode_slope_cm-1_per_GPa": 4.3, "highest_mode_gruneisen_parameter": 0.85, "least_gruneisen_parameter_of_modes_from_50_cm-1": 0.3, "modes": [{"frequency_cm-1": 65, "symmetry": "E2g", "allowed_in": "Raman", "gruneisen_parameter": 2.6, "slope_cm-1_per_GPa": 2.1, "kinetic_energy_and_motion": "Nb 63%, S 37%"}, {"frequency_cm-1": 88, "symmetry": "B1g", "allowed_in": "neither Raman nor infrared", "gruneisen_parameter": 2.9, "slope_cm-1_per_GPa": 3.1, "kinetic_energy_and_motion": "Nb 65%, S 35%"}, {"frequency_cm-1": 149, "symmetry": "E1u", "allowed_in": "infrared", "gruneisen_parameter": 0.8, "slope_cm-1_per_GPa": 1.6, "kinetic_energy_and_motion": "Nb 55%, S 33%"}, {"frequency_cm-1": 150, "symmetry": "E2g", "allowed_in": "Raman", "gruneisen_parameter": 0.8, "slope_cm-1_per_GPa": 1.5, "kinetic_energy_and_motion": "Nb 62%, S 38%"}, {"frequency_cm-1": 154, "symmetry": "A2g", "allowed_in": "neither Raman nor infrared", "gruneisen_parameter": 0.3, "slope_cm-1_per_GPa": 0.6, "kinetic_energy_and_motion": "Nb 64%, S 36%"}, {"frequency_cm-1": 158, "symmetry": "E1u", "allowed_in": "infrared", "gruneisen_parameter": 1.4, "slope_cm-1_per_GPa": 2.8, "kinetic_energy_and_motion": "Nb 61%, S 20%, Cr 19%"}, {"frequency_cm-1": 162, "symmetry": "B1u", "allowed_in": "neither Raman nor infrared", "gruneisen_parameter": 0.6, "slope_cm-1_per_GPa": 1.2, "kinetic_energy_and_motion": "Nb 69%, S 31%"}, {"frequency_cm-1": 169, "symmetry": "E1g", "allowed_in": "Raman", "gruneisen_parameter": 0.7, "slope_cm-1_per_GPa": 1.4, "kinetic_energy_and_motion": "Nb 70%, S 30%"}, {"frequency_cm-1": 172, "symmetry": "B1g", "allowed_in": "neither Raman nor infrared", "gruneisen_parameter": 1.24, "slope_cm-1_per_GPa": 2.7, "kinetic_energy_and_motion": "Nb 66%, S 34%"}, {"frequency_cm-1": 172, "symmetry": "E2u", "allowed_in": "neither Raman nor infrared", "gruneisen_parameter": 1.07, "slope_cm-1_per_GPa": 2.3, "kinetic_energy_and_motion": "Cr 38%, Nb 34%, S 28%"}, {"frequency_cm-1": 177, "symmetry": "A2u", "allowed_in": "infrared", "gruneisen_parameter": 1.44, "slope_cm-1_per_GPa": 3.2, "kinetic_energy_and_motion": "Nb 70%, S 29%"}, {"frequency_cm-1": 181, "symmetry": "E2u", "allowed_in": "neither Raman nor infrared", "gruneisen_parameter": 1.23, "slope_cm-1_per_GPa": 2.8, "kinetic_energy_and_motion": "Nb 40%, Cr 36%, S 24%"}, {"frequency_cm-1": 186, "symmetry": "E2g", "allowed_in": "Raman", "gruneisen_parameter": 1.31, "slope_cm-1_per_GPa": 3.0, "kinetic_energy_and_motion": "Nb 86%"}, {"frequency_cm-1": 196, "symmetry": "B2u", "allowed_in": "neither Raman nor infrared", "gruneisen_parameter": 1.18, "slope_cm-1_per_GPa": 2.9, "kinetic_energy_and_motion": "Nb 70%, S 18%"}, {"frequency_cm-1": 206, "symmetry": "A1g", "allowed_in": "Raman", "gruneisen_parameter": 0.82, "slope_cm-1_per_GPa": 2.1, "kinetic_energy_and_motion": "Nb 81%, S 19%"}, {"frequency_cm-1": 230, "symmetry": "E1u", "allowed_in": "infrared", "gruneisen_parameter": 1.73, "slope_cm-1_per_GPa": 5.0, "kinetic_energy_and_motion": "Cr 50%, Nb 49%"}, {"frequency_cm-1": 239, "symmetry": "A2u", "allowed_in": "infrared", "gruneisen_parameter": 1.58, "slope_cm-1_per_GPa": 4.7, "kinetic_energy_and_motion": "Cr 74%, S 19%"}, {"frequency_cm-1": 244, "symmetry": "B2u", "allowed_in": "neither Raman nor infrared", "gruneisen_parameter": 1.51, "slope_cm-1_per_GPa": 4.6, "kinetic_energy_and_motion": "Cr 75%"}, {"frequency_cm-1": 265, "symmetry": "E1g", "allowed_in": "Raman", "gruneisen_parameter": 0.7, "slope_cm-1_per_GPa": 2.3, "kinetic_energy_and_motion": "S 100%"}, {"frequency_cm-1": 275, "symmetry": "E2u", "allowed_in": "neither Raman nor infrared", "gruneisen_parameter": 0.63, "slope_cm-1_per_GPa": 2.2, "kinetic_energy_and_motion": "S 92%"}, {"frequency_cm-1": 278, "symmetry": "B2g", "allowed_in": "neither Raman nor infrared", "gruneisen_parameter": 0.75, "slope_cm-1_per_GPa": 2.6, "kinetic_energy_and_motion": "S 100%"}, {"frequency_cm-1": 291, "symmetry": "E2u", "allowed_in": "neither Raman nor infrared", "gruneisen_parameter": 0.53, "slope_cm-1_per_GPa": 1.9, "kinetic_energy_and_motion": "S 97%"}, {"frequency_cm-1": 293, "symmetry": "E1g", "allowed_in": "Raman", "gruneisen_parameter": 0.66, "slope_cm-1_per_GPa": 2.4, "kinetic_energy_and_motion": "S 93%; stretches Nb–S"}, {"frequency_cm-1": 293, "symmetry": "A1u", "allowed_in": "neither Raman nor infrared", "gruneisen_parameter": 0.86, "slope_cm-1_per_GPa": 3.1, "kinetic_energy_and_motion": "S 100%"}, {"frequency_cm-1": 311, "symmetry": "E1g", "allowed_in": "Raman", "gruneisen_parameter": 1.72, "slope_cm-1_per_GPa": 6.7, "kinetic_energy_and_motion": "S 100%"}, {"frequency_cm-1": 312, "symmetry": "A2g", "allowed_in": "neither Raman nor infrared", "gruneisen_parameter": 1.12, "slope_cm-1_per_GPa": 4.4, "kinetic_energy_and_motion": "S 64%, Nb 36%; stretches Nb–S"}, {"frequency_cm-1": 319, "symmetry": "B1u", "allowed_in": "neither Raman nor infrared", "gruneisen_parameter": 1.13, "slope_cm-1_per_GPa": 4.5, "kinetic_energy_and_motion": "S 69%, Nb 31%; stretches Nb–S"}, {"frequency_cm-1": 324, "symmetry": "E1u", "allowed_in": "infrared", "gruneisen_parameter": 0.8, "slope_cm-1_per_GPa": 3.3, "kinetic_energy_and_motion": "S 73%, Nb 24%; stretches Nb–S"}, {"frequency_cm-1": 325, "symmetry": "E2u", "allowed_in": "neither Raman nor infrared", "gruneisen_parameter": 2.05, "slope_cm-1_per_GPa": 8.3, "kinetic_energy_and_motion": "S 82%, Cr 18%; stretches Cr–S"}, {"frequency_cm-1": 325, "symmetry": "E2g", "allowed_in": "Raman", "gruneisen_parameter": 0.81, "slope_cm-1_per_GPa": 3.3, "kinetic_energy_and_motion": "S 74%, Nb 26%; stretches Nb–S"}, {"frequency_cm-1": 326, "symmetry": "B1g", "allowed_in": "neither Raman nor infrared", "gruneisen_parameter": 1.14, "slope_cm-1_per_GPa": 4.7, "kinetic_energy_and_motion": "S 87%; stretches Nb–S"}, {"frequency_cm-1": 331, "symmetry": "A2u", "allowed_in": "infrared", "gruneisen_parameter": 1.11, "slope_cm-1_per_GPa": 4.6, "kinetic_energy_and_motion": "S 82%; stretches Nb–S"}, {"frequency_cm-1": 334, "symmetry": "E1u", "allowed_in": "infrared", "gruneisen_parameter": 0.77, "slope_cm-1_per_GPa": 3.2, "kinetic_energy_and_motion": "S 85%; stretches Nb–S"}, {"frequency_cm-1": 335, "symmetry": "E2g", "allowed_in": "Raman", "gruneisen_parameter": 0.89, "slope_cm-1_per_GPa": 3.7, "kinetic_energy_and_motion": "S 86%; stretches Nb–S"}, {"frequency_cm-1": 341, "symmetry": "B2u", "allowed_in": "neither Raman nor infrared", "gruneisen_parameter": 0.36, "slope_cm-1_per_GPa": 1.6, "kinetic_energy_and_motion": "S 99%; stretches Nb–S"}, {"frequency_cm-1": 346, "symmetry": "A1g", "allowed_in": "Raman", "gruneisen_parameter": 0.45, "slope_cm-1_per_GPa": 2.0, "kinetic_energy_and_motion": "S 98%; stretches Nb–S"}, {"frequency_cm-1": 347, "symmetry": "E1g", "allowed_in": "Raman", "gruneisen_parameter": 0.85, "slope_cm-1_per_GPa": 3.7, "kinetic_energy_and_motion": "S 77%, Nb 23%; stretches Nb–S"}, {"frequency_cm-1": 349, "symmetry": "E2u", "allowed_in": "neither Raman nor infrared", "gruneisen_parameter": 0.83, "slope_cm-1_per_GPa": 3.6, "kinetic_energy_and_motion": "S 76%, Nb 23%; stretches Nb–S"}, {"frequency_cm-1": 354, "symmetry": "E2g", "allowed_in": "Raman", "gruneisen_parameter": 0.46, "slope_cm-1_per_GPa": 2.0, "kinetic_energy_and_motion": "S 68%, Nb 32%; stretches Nb–S"}, {"frequency_cm-1": 357, "symmetry": "E1u", "allowed_in": "infrared", "gruneisen_parameter": 0.56, "slope_cm-1_per_GPa": 2.5, "kinetic_energy_and_motion": "S 64%, Nb 33%; stretches Nb–S"}, {"frequency_cm-1": 364, "symmetry": "B1g", "allowed_in": "neither Raman nor infrared", "gruneisen_parameter": 0.83, "slope_cm-1_per_GPa": 3.8, "kinetic_energy_and_motion": "S 78%, Nb 22%; stretches Nb–S"}, {"frequency_cm-1": 364, "symmetry": "E2g", "allowed_in": "Raman", "gruneisen_parameter": 1.28, "slope_cm-1_per_GPa": 5.9, "kinetic_energy_and_motion": "S 85%, Nb 15%; stretches Nb–S"}, {"frequency_cm-1": 369, "symmetry": "A1g", "allowed_in": "Raman", "gruneisen_parameter": 1.51, "slope_cm-1_per_GPa": 7.0, "kinetic_energy_and_motion": "S 93%; stretches Nb–S"}, {"frequency_cm-1": 371, "symmetry": "B2u", "allowed_in": "neither Raman nor infrared", "gruneisen_parameter": 1.41, "slope_cm-1_per_GPa": 6.6, "kinetic_energy_and_motion": "S 85%; stretches Cr–S and Nb–S"}, {"frequency_cm-1": 374, "symmetry": "A2u", "allowed_in": "infrared", "gruneisen_parameter": 0.79, "slope_cm-1_per_GPa": 3.7, "kinetic_energy_and_motion": "S 68%, Nb 26%; stretches Nb–S"}, {"frequency_cm-1": 374, "symmetry": "E1u", "allowed_in": "infrared", "gruneisen_parameter": 1.33, "slope_cm-1_per_GPa": 6.2, "kinetic_energy_and_motion": "S 86%; stretches Nb–S and Cr–S"}, {"frequency_cm-1": 390, "symmetry": "A1g", "allowed_in": "Raman", "gruneisen_parameter": 0.56, "slope_cm-1_per_GPa": 2.7, "kinetic_energy_and_motion": "S 91%; stretches Nb–S"}, {"frequency_cm-1": 394, "symmetry": "B2u", "allowed_in": "neither Raman nor infrared", "gruneisen_parameter": 0.58, "slope_cm-1_per_GPa": 2.9, "kinetic_energy_and_motion": "S 86%; stretches Nb–S"}, {"frequency_cm-1": 402, "symmetry": "A2u", "allowed_in": "infrared", "gruneisen_parameter": 0.92, "slope_cm-1_per_GPa": 4.6, "kinetic_energy_and_motion": "S 65%, Nb 33%; stretches Nb–S"}, {"frequency_cm-1": 408, "symmetry": "B1g", "allowed_in": "neither Raman nor infrared", "gruneisen_parameter": 0.85, "slope_cm-1_per_GPa": 4.3, "kinetic_energy_and_motion": "S 66%, Nb 34%; stretches Nb–S"}], "bulk_modulus_GPa": 80, "percent_change_of_axes_for_1_percent_of_volume": {"a": 0.24, "c": 0.52}}, "structure": {"cell": {"a": 6.682, "c": 12.106}, "sites": [["Cr", "2a", 0, 0, 0], ["Nb", "2b", 0, 0, 0.25], ["Nb", "6h", 0.4937, 0.9874, 0.25], ["S", "4f", "1/3", "2/3", 0.1185], ["S", "12k", 0.1661, 0.3322, 0.6212]], "relaxed_in": "r²SCAN", "starting_structure": "a calculated one from the Materials Project"}, "ground_state": {"method": "r²SCAN", "program": "dft", "energy_above_hull_meV_per_atom": 0, "magnetic_order": "antiferromagnetic"}, "notes_on_the_results": {"notes": ["If it's really a metal, free electrons largely hide the infrared lines.", "A separate calculation of its harmonic spectrum, by frozen waves, found no imaginary mode at its own wavevectors."]}, "run_times": {"this_property": ["r²SCAN relaxation in a fixed cell, 6 runs (52 atoms, 90 k-points, spin-polarised): from 89 s (3 steps) to 2.5 min (4 steps) on 16 vCPUs (AMD EPYC), summing to 13 min.", "r²SCAN finite-difference Γ-point phonons with their ground state, 3 runs (52 atoms, 90 k-points, spin-polarised): 4.8 to 5.3 h each on 16 vCPUs (AMD EPYC), summing to 15 h.", "Together these used 250 vCPU-hours."]}}